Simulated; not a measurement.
{"material": "amorphous Ge₂₃Se₃₉Te₃₈", "nominal_atomic_percent": {"Ge": 23.0, "Se": 39.0, "Te": 38.0}, "how_its_cells_were_made": "A learned potential (a NEP) cooled 6 melts of about 100 atoms (starting temperature 1200 K) at 0.7 K/ps, under 0.3 GPa, and another, PET-MAD, annealed them. VASP, in r²SCAN+rVV10 without spin, then relaxed each glass's atoms and volume at 0 K. The melts were cooled under a load, which was chosen to bring six trial glasses near their measured densities. So fast a quench leaves more disorder than a real glass has, and the composition may really crystallise or unmix.", "cells": 6, "density": {"method": "The volume that VASP's r²SCAN+rVV10 gave after the learned potential's quench.", "known_error": "It was about 4% under the measured density in 32 chalcogenide glasses and films.", "g_per_cm3": 4.79}, "thermal_conductivity": {"method": "Calculated by the harmonic theory of Allen and Feldman, in r²SCAN+rVV10 without spin, by our plane-wave PAW DFT code. That relaxed each cell's atoms again at its volume, to 0.003 eV/Å, and found its force constants by perturbation theory, at 300 eV and Γ. They were interpolated to 4×4×4 wavevectors, with the long-ranged forces of the Born charges. Those forces are left out in cell 6, where the filled and empty levels at that k-point, which may be a defect's, lie within 0.5 eV, and the levels there are smeared by 0.05 eV. A mode's diffusivity sums its couplings to the others by the heat flux, and we gave that sum's delta function a Gaussian's standard deviation of 0.32 to 0.33 meV, which is four spacings of the lower half of the modes. The modes have Bose–Einstein statistics, and the structure is frozen at every temperature. Anharmonicity, the long free paths of sound waves, any electrons' heat and a film's interfaces are left out.", "known_error": "It usually reads low, and it failed its check on changes. For about 35 chalcogenide glasses and films at room temperature, it gave a median of about 0.75 of the measured value, and 0.6 to 1.15 for eight in ten. Most bulk selenides read about 0.7, as did Ge₂Sb₂Te₅, the best-measured film, while one laboratory's films and two Te-rich glasses mostly read high. It followed the changes among bulk Ge–Ga–Se glasses, but among like tellurides it did worse than assuming none. Other temperatures are unchecked, and many such glasses soften or crystallise below 600 K.", "numerical_tests": "In tests on about ten chalcogenide cells, another k-point moved the value at 300 K by up to 4%, and the recommended 500 eV by about 1% at most. Leaving out the Born charges' forces lowered it by 2 to 6%. VASP's force constants, with our own sum, gave 7% more in one cell. Twice the atoms moved GeSe₂'s by −1 ± 3%.", "cautions": ["Some of these results are doubtful; see the notes after them."], "at_300_k_w_per_m_k": 0.13, "its_standard_error_over_the_cells": 0.004, "by_cell_at_300_k_w_per_m_k": {"1": 0.124, "2": 0.126, "3": 0.13, "4": 0.141, "5": 0.118, "6": 0.143}, "thermal_diffusivity_at_300_k_mm2_per_s": 0.11, "by_temperature_w_per_m_k": {"100 K": 0.121, "150 K": 0.126, "200 K": 0.129, "250 K": 0.13, "300 K": 0.13, "400 K": 0.131, "500 K": 0.131, "600 K": 0.132}, "notes_on_the_results": {"cautions": ["In cell 6, some interpolated modes away from Γ are imaginary, and are left out."]}}, "minimum_thermal_conductivity": {"method": "Cahill and Pohl's formula, for comparison, with the speeds of sound from Voigt's averages of VASP's r²SCAN+rVV10 elastic constants. For those a learned potential proposed how the ions follow a strain.", "known_error": "It reads high. For about 35 chalcogenides, the value at 300 K was a median 1.3 times the measured one, and 1.1 to 2.1 for eight in ten. Such cells' Young's moduli average about 14% under the measured ones, so the speeds are probably a little low.", "longitudinal_and_transverse_speeds_km_per_s": [2.16, 1.17], "at_300_k_w_per_m_k": 0.24, "at_high_temperature_w_per_m_k": 0.24}, "thermodynamics": {"method": "Our harmonic sums over the same r²SCAN+rVV10 modes of our DFT code, at constant volume.", "known_error": "They weren't checked against measurements. They leave out anharmonicity, expansion, the glass transition and the configurational entropy.", "heat_capacity_j_per_g_k": {"100 K": 0.191, "150 K": 0.221, "200 K": 0.236, "250 K": 0.244, "300 K": 0.248, "400 K": 0.253, "500 K": 0.256, "600 K": 0.257}, "vibrational_entropy_at_300_k_j_per_k_and_mole_of_atoms": 44.3, "zero_point_energy_mev_per_atom": 24.0}, "vibrations": {"method": "Our sums over the same harmonic r²SCAN+rVV10 modes and Allen–Feldman diffusivities of our DFT code, with the cells pooled. A participation ratio is 1 where all atoms share a mode's energy equally.", "known_error": "They weren't checked against measurements. In four cells of various glasses, VASP's wavenumbers agreed within about 5 cm⁻¹ (root mean square). So small a cell describes the lowest band poorly, and overstates a localised mode's participation ratio.", "columns": ["per cent of the modes", "their mean diffusivity in mm²/s", "per cent of the conductivity at 300 K", "their mean participation ratio at Γ", "per cent of the infrared intensity at Γ, by the Born charges of cells 1, 2, 3, 4 and 5"], "by_wavenumber_per_cm": {"0 to 20": [3.5, 0.429, 14.4, 0.36, 0.5], "20 to 40": [10.5, 0.262, 26.2, 0.43, 1.7], "40 to 60": [12.6, 0.19, 22.8, 0.42, 3.0], "60 to 80": [13.4, 0.137, 17.3, 0.43, 4.2], "80 to 100": [10.4, 0.093, 9.1, 0.38, 4.8], "100 to 120": [6.5, 0.055, 3.3, 0.27, 5.1], "120 to 140": [3.9, 0.033, 1.2, 0.16, 4.1], "140 to 160": [4.1, 0.016, 0.6, 0.11, 3.4], "160 to 180": [6.1, 0.015, 0.9, 0.11, 3.7], "180 to 200": [4.3, 0.009, 0.4, 0.08, 3.8], "200 to 220": [3.3, 0.009, 0.3, 0.07, 5.2], "220 to 240": [4.3, 0.015, 0.5, 0.08, 11.8], "240 to 260": [5.3, 0.028, 1.3, 0.12, 22.6], "260 to 280": [4.8, 0.025, 1.0, 0.13, 13.2], "280 to 300": [4.7, 0.016, 0.6, 0.1, 7.1], "300 to 320": [2.1, 0.012, 0.2, 0.08, 5.7], "320 to 340": [0.2, 0.001, 0.0, 0.03, 0.3]}}, "dielectric_response": {"method": "Perturbation theory in r²SCAN+rVV10 by our DFT code, on one shifted k-point, with the ions' part from the harmonic modes at Γ. One soft mode can dominate that part in a cell, so these are medians over cells 1, 2, 3, 4 and 5.", "known_error": "These weren't checked against measurements, and defect levels in a quenched cell's gap can inflate them. In 99 chalcogenide cells the electronic constant was a median 6% above that of a method in VASP, and the static one 9%. In cells 1, 2, 3, 4 and 5, the program warned that the k-points may be too few for this response.", "electronic_dielectric_constant": 9.96, "static_dielectric_constant": 14.6, "mean_born_charges_e": {"Ge": 2.42, "Se": -1.35, "Te": -0.06}}, "run_times": ["r²SCAN+rVV10 relaxation, perturbation theory with a field and Allen–Feldman sums in our DFT code, 5 runs (100 atoms): 2,270 to 5,649 s each on 16 vCPUs (AMD EPYC, Intel Xeon).", "r²SCAN+rVV10 relaxation, perturbation theory and Allen–Feldman sums in our DFT code (100 atoms): 1,049 s on 16 vCPUs (AMD EPYC)."]}